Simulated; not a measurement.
{"formula": "LiYbO2", "space_group": "I4_1/amd", "property": "lattice thermal conductivity", "of": {"temperature_K": 300}, "method": {"name": "the phonons' Boltzmann equation with three-phonon, four-phonon and isotope scattering but none by spins, and wave-like tunnelling between branches, on forces from r²SCAN", "program": "The DFT code, phono3py 4.13 and FourPhonon 1.3, with our own scripts for the force constants", "known_error": "In our tests near 300 K, some in PBEsol, crystals that were too anharmonic for this method or had imaginary modes came out at 0.3 to 4 times the measured value."}, "notes": ["The crystal is taken as perfectly ordered, and any mixing of its elements on one kind of site, as in a solid solution, would usually lower the conductivity, and greatly if their masses differ widely.", "Wavevectors q are in the reciprocal axes of the conventional cell.", "The values leave out spin–orbit coupling.", "The remaining notes are on the crystal's structure and ground state.", "A real form can lie above another if it is made at high pressure or temperature. DFT can also misrank two forms, as r²SCAN puts rutile above anatase, and hcp Co above bcc.", "r²SCAN binds trivalent Yb too weakly, by about 0.6 eV for each Yb atom beyond its usual error, and divalent YbCl₂ by 0.4, in our tests against measurement. It also puts Yb's filled 4f levels too high, which narrows the gap of a compound of divalent Yb or closes it.", "The ground state's two gaps alone don't show whether spin–orbit coupling has inverted the bands.", "Beside the open 4f shell of trivalent Ce, Eu or Yb, the gap in r²SCAN usually opens at the 4f levels, and was 4 to 8 times too narrow in our tests on five oxides.", "With spin–orbit coupling a gap in r²SCAN is usually too narrow, unless the bands are inverted, so it needn't be nearer the real one than the gap without.", "r²SCAN can choose the wrong magnetic order, or give one to a crystal that really has none."], "caution": "Some of these results are doubtful; see the notes after them.", "values": {"conductivity_W_per_m_K": null}, "structure": {"origin_choice": 2, "cell": {"a": 4.371, "c": 10.03}, "sites": [["Li", "4a", 0, 0.75, 0.125], ["Yb", "4b", 0, 0.25, 0.375], ["O", "8e", 0, 0.25, 0.1498]], "relaxed_in": "r²SCAN", "starting_structure": "a calculated one from the Materials Project"}, "ground_state": {"method": "r²SCAN", "program": "dft", "energy_above_hull_meV_per_atom": 14, "magnetic_order": "ferromagnetic", "kind_of_order_is_decided_in_this_method": false}, "notes_on_the_results": {"notes": ["The conductivity isn't settled, since at 300 K the calculated widths of its phonons are on average 42.4% of their frequencies, counting none as over 100%, and we trust this perturbation theory only up to 8%. Without four-phonon scattering, whose calculated rates are unsure once they are so high, the mean width would be 18.6%. The fitted force constants give no imaginary phonon.", "The solution itself came to 1.74 W/(m K), as a mean over directions. That and the figures below may be far off, and count as no values. In our tests, crystals that were too anharmonic mostly came out at 0.4 to 0.9 times their measured conductivities, but CuI at 4 times. The force constants were fitted to the forces in 24 randomly displaced supercells, with Born charges found by perturbation theory with PBEsol+U, on the crystal as relaxed in that, with a U of 5.4 eV on Yb.", "By direction, the solution came to 1.73 W/(m K) in the plane of a and b, and 1.76 along c.", "The forces are those of the ferromagnetic state that was calculated, at 0 K. Its spins then have less symmetry than the crystal, so the fit averages the force constants over their domains, and misses the harmonic forces by 4.7%. Heat that the spins carry is left out, and so is their scattering of phonons. That scattering would lower the lattice's part, above all where the spins are disordered. In our test at 300 K, MnF₂, MnO and MnTe, and NiO and Fe₂O₃ with a U, came out at 0.7 to 1.4 times their measured conductivities, but Cr₂O₃ at 3.4 times.", "The heat capacity is 2.89 MJ/(m³ K). In displacements as large as classical thermal motion's, the cubic forces are 17% of the harmonic ones. The strongest bonds set that figure, which says little of a loosely held atom. Over all the modes, most of which carry little heat, the phonons' widths are on average 42.4% of their frequencies, and would be 18.6% without four-phonon scattering. Four-phonon collisions make 26% of the scattering of those that carry the heat.", "Half of the heat is carried by phonons below 44 cm⁻¹, and nine tenths below 393, in a spectrum that reaches 659. Half is carried by free paths of over 14 nm, in modes that hold 0.30% of the heat capacity. Half is carried by phonons that are faster than 2.9 km/s, and half by those that live longer than 3.7 ps. These medians follow whichever modes still carry the heat, so more scattering can raise them.", "By frequency, in steps of 100 cm⁻¹ from zero, the shares of the heat are 80, 6, 2, 3, 4 and 4%, with 2% above 600. By branch, counted from the lowest at each wavevector, the first 6 carry 24, 38, 20, 1, 0 and 1%, and the other 18 together 16%.", "These are the 8 modes with the largest shares of the heat on this mesh of 1,210 wavevectors, each with its number of equivalent wavevectors, its frequency, speed and lifetime, and their joint share: branch 2 at q = (1/11, 0, 0), ×4, 23 cm⁻¹, 3.2 km/s, 54 ps, 12.9%; branch 2 at q = (1/11, 0, 1/5), ×8, 30 cm⁻¹, 3.0 km/s, 17 ps, 6.3%; branch 1 at q = (1/11, 0, 0), ×4, 20 cm⁻¹, 2.9 km/s, 28 ps, 5.5%; branch 1 at q = (0, 0, 1/5), ×2, 19 cm⁻¹, 2.9 km/s, 42 ps, 3.9%; branch 2 at q = (0, 0, 1/5), ×2, 19 cm⁻¹, 2.9 km/s, 42 ps, 3.9%; branch 3 at q = (1/11, 0, 1/5), ×8, 49 cm⁻¹, 5.0 km/s, 3.8 ps, 3.8%; branch 3 at q = (1/11, 0, 0), ×4, 38 cm⁻¹, 5.1 km/s, 4.1 ps, 2.5%; branch 2 at q = (1/11, 1/11, 0), ×4, 28 cm⁻¹, 2.8 km/s, 14 ps, 2.4%. The modes nearest Γ also stand for the longer waves that the mesh misses, so their shares, and those of the lowest frequencies, depend on the mesh. The four-phonon rates are sampled at random, so the lifetime and share of a mode that is scattered mostly that way can be far off.", "It would be 40% higher without four-phonon scattering, the same with one isotope of each element, and the same by relaxation times. Tunnelling between modes gives 35% of it, or 0.61 W/(m K), which is left out of the shares of the heat above. Our own correction for the longest sound waves, which phono3py's mesh samples poorly, gives 12% of the conductivity. In grains of 100 nm, whose walls scatter every phonon, it is 1.45 W/(m K), or 83% as much. That includes 0.61 W/(m K) of tunnelling, which was calculated again with the walls' scattering added to the modes' widths. Of the heat in those grains, tunnelling aside, half is carried below 56 cm⁻¹ and nine tenths below 462, and the lowest three branches carry 76%. With tunnelling, the conductivity within such a grain is 1.42 W/(m K) along a, 1.42 along b and 1.50 along c. Tunnelling isn't calculated again for the mean values without four-phonon scattering and with one isotope of each element, but is held at 0.61 W/(m K).", "By the fitted force constants, the lowest optical mode at Γ is 112 cm⁻¹, moving the atoms mostly perpendicular to c, with 42% of its kinetic energy on O, 35% on Yb and 23% on Li; and the lowest mode of the waves that double the cell, at q = (1/2, 0, 1/2), is 56 cm⁻¹, with 74% of its kinetic energy on Yb, 15% on O and 11% on Li. A mode can be low because its atoms are heavy, so these shares needn't show which atom is held most loosely.", "At 300 K its phonons are strongly damped. Heat then also shifts their frequencies, which is left out, and can change the value by a third or more.", "Its harmonic spectrum, by frozen waves, isn't settled, since shifts of the atoms by about 0.003 Å changed the energy or the moments by more than harmonic forces allow. So its stability isn't known, and the same may have spoilt the numbers here.", "The remaining notes are on the crystal's structure and ground state.", "The crystal lies 14 meV per atom above another structure of this formula, one built by analogy with a form of LiDyO₂, in space group Pnma.", "The magnetic order is undecided, since no other order was obtained on this structure.", "A distortion to a lower symmetry strains the crystal by up to 0.3% and shifts atoms by up to 0.06 Å, which is averaged out in the structure that is given."]}, "run_times": {"this_property": ["Drawing of randomly displaced supercells: 1 s on 4 vCPUs (AMD EPYC).", "r²SCAN single point, 26 runs (spin-polarised): from 3.0 min (96 atoms, 18 k-points) to 27 min (96 atoms, 48 k-points) on 16 vCPUs, summing to 4.4 h.", "r²SCAN single point, 2 runs (160 atoms, 48 k-points, spin-polarised): 29 to 36 min each on 32 vCPUs (Intel Xeon).", "PBEsol+U single point, 3 runs (spin-polarised): from 53 s to 2.9 min (both of those: 32 atoms, 24 k-points) on 4 vCPUs (AMD EPYC), summing to 5.1 min.", "PBEsol+U search for the lowest filling of the orbitals (32 atoms, 8 k-points, spin-polarised, light settings): 9.2 min on 4 vCPUs (AMD EPYC).", "PBEsol+U relaxation, 2 runs (32 atoms, spin-polarised): 3.1 min (108 k-points, 2 steps) and 9.5 min (24 k-points, 18 steps) on 16 vCPUs.", "PBEsol+U single point with band energies (8 atoms, 384 k-points, bands at 172 k-points, spin-polarised): 28 s on 16 vCPUs (AMD EPYC).", "PBEsol+U single point with band energies (8 atoms, 384 k-points, bands at 10 k-points, spin-polarised): 1.7 min on 4 vCPUs (AMD EPYC).", "PBEsol+U DFPT permittivity and Born charges with their ground state (8 atoms, 144 k-points, 288-point k-mesh for the field's response in a reduced basis, 800-point k-mesh for the sum of the electric susceptibility, spin-polarised): 2.3 min on 16 vCPUs (AMD EPYC).", "phono3py and FourPhonon, phonon Boltzmann transport with three-phonon scattering and randomly sampled four-phonon processes, after a fit of force constants to given forces (8 atoms, 1,210 three-phonon q-points): 2.3 min on 16 vCPUs (Intel Xeon).", "Together these used 110 vCPU-hours."]}}